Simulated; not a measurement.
{"formula": "TlTmS2", "space_group": "R-3m", "property": "infrared spectrum", "method": {"name": "r²SCAN+rVV10, from the harmonic vibrations at Γ and the Born charges, with the response to a field in r²SCAN", "program": "our DFT code", "known_error": "In our tests of r²SCAN on 200 measured infrared and Raman lines of 41 crystals, half of the frequencies were within 1.6% and nine in ten within 7%, soft ones worst, but no intensity was compared with a measurement; none of those tests used our PAW files with 4f in the core."}, "notes": ["By symmetry, the optical modes are A1g + Eg, seen in Raman spectra alone; and 2A2u + 2Eu, seen in infrared spectra alone.", "Only a few kinds of bond are examined in naming a mode's motion, so it may also stretch others.", "The lines are at their harmonic, transverse frequencies. Stability away from Γ wasn't calculated. Intensities are areas, averaged over directions and for a mole of the formula as it's written. A relative one has the largest as 100, and is null where symmetry forbids the line. Brackets give the direction of the field that is absorbed. Only the main shares of the kinetic energy are given.", "The values leave out spin–orbit coupling.", "The remaining notes are on the crystal's structure and ground state.", "Tm is calculated as trivalent, with its 4f electrons held in the core, so their moment and levels are left out. Its PAW file is pslibrary's, regenerated with an added f projector that was set by agreement with VASP.", "Tm's empty 4f level may really lie below the conduction band, and narrow the gap.", "The gap in r²SCAN+rVV10 is typically 20 to 30% too narrow, by our tests.", "With spin–orbit coupling a gap in r²SCAN+rVV10 is usually too narrow, so it needn't be nearer the real one than the gap without.", "The ground state's values with spin–orbit coupling are our DFT code's without it, plus the changes that VASP finds in r²SCAN, since our DFT code can't add it with our PAW files that hold 4f electrons in the core."], "caution": "The crystal's structure or ground state is in some doubt; see the notes after the results.", "structure": {"cell": {"a": 3.925, "c": 22.396}, "sites": [["Tl", "3a", 0, 0, 0], ["Tm", "3b", 0, 0, 0.5], ["S", "6c", 0, 0, 0.2323]], "relaxed_in": "r²SCAN+rVV10", "starting_structure": "a calculated one from the Materials Project"}, "values": {"infrared_active_lines": 4, "strongest_line_cm-1": 181, "its_intensity_km_per_mol": 1220, "total_intensity_km_per_mol": 1901, "highest_polar_longitudinal_frequency_cm-1": 296, "lines": [{"frequency_cm-1": 44, "symmetry": "Eu (⊥ c)", "relative_intensity": 2, "raman_active": false, "kinetic_energy": "Tl 53%, Tm 38%"}, {"frequency_cm-1": 74, "symmetry": "A2u (∥ c)", "relative_intensity": 14, "raman_active": false, "kinetic_energy": "Tl 52%, Tm 24%, S 24%"}, {"frequency_cm-1": 181, "symmetry": "Eu (⊥ c)", "relative_intensity": 100, "raman_active": false, "kinetic_energy": "S 76%, Tm 24%", "motion": "stretches Tm–S"}, {"frequency_cm-1": 217, "symmetry": "A2u (∥ c)", "relative_intensity": 40, "raman_active": false, "kinetic_energy": "S 61%, Tm 37%", "motion": "stretches Tm–S"}, {"frequency_cm-1": 224, "symmetry": "Eg", "relative_intensity": null, "raman_active": true, "kinetic_energy": "S 100%", "motion": "stretches Tm–S"}, {"frequency_cm-1": 285, "symmetry": "A1g", "relative_intensity": null, "raman_active": true, "kinetic_energy": "S 100%"}]}, "ground_state": {"method": "r²SCAN+rVV10", "program": "our DFT code", "energy_above_hull_meV_per_atom": 0, "magnetic_order_without_4f_moments": "none"}, "notes_on_the_results": {"notes": ["The Born charges, as means over directions and each element's atoms, are 2.17 for Tl, 3.72 for Tm and −2.94 for S. A line's dipole needn't follow from the mean Born charges, since their principal values run from 1.66 to 3.19 for Tl and from 2.88 to 4.13 for Tm.", "The remaining notes are on the crystal's structure and ground state.", "The ground state's band edges weren't searched for again with spin–orbit coupling, so its gap with that may be too wide."]}, "run_times": {"this_property": ["Our DFT code, r²SCAN+rVV10 finite-difference Γ-point phonons with their ground state (4 atoms, 196 k-points): 48 s on 16 vCPUs (AMD EPYC).", "Our DFT code, r²SCAN DFPT permittivity and Born charges with their ground state (4 atoms, 196 k-points, 256-point k-mesh for the field's response in a reduced basis, 2,160-point k-mesh for the sum of the electric susceptibility): 3.2 min on 4 vCPUs (AMD EPYC).", "Together these used 26 vCPU-minutes."]}}